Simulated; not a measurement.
{"material": "amorphous Y₀.₇Zr₀.₃O₁.₄₁N₀.₁₆ on Si", "family": "amorphous insulators on silicon, germanium and other cubic channels", "design": {"channel": "Si", "host": "Y", "guest": "Zr", "share": 0.3, "nitrogen": 0.1}, "what": "one periodic stack of amorphous Y₀.₇Zr₀.₃O₁.₄₁N₀.₁₆ and Si(001), with two interfaces", "formula": "Y30Zr13N8O75Si88", "method": "A stack is periodic, with two abrupt interfaces on Si(001), and has no native oxide, interlayer, hydrogen or fixed charge. The insulator has just enough extra anions to take the electrons of the faces' cut bonds. The insulator was melted and quenched between the faces by the learned potential PET-MAD, with every mass set to 25 u, under restraints that keep the channel whole, its back bonds free of anions, the anions apart and the film unpolarised. Then r²SCAN relaxed it for up to about eight steps at one k-point, with the channel's inner planes held, and lined up the two sides by the potentials at their atoms. The insulator's edges are medians over 6 cells of the glass alone, which PET-MAD quenched and r²SCAN relaxed. They are from PBE0 with 1/ε∞ of exact exchange, in one snapshot of PET-MAD's zero-point and 300 K vibrations. The channel's edges are HSE06's at r²SCAN's lattice, with the valence edge raised as spin–orbit coupling raises r²SCAN's. The code is our DFT code, but for the channel's lattice and spin–orbit shift and the glass's ε∞, which are VASP's.", "check_against_measurements": {"summary": "This method failed its check, against internal photoemission from one group on 12 channels and photoemission from seven groups on silicon. Between channels, a change in the insulator's conduction edge over the channel's valence edge was 0.68 eV off (root mean square), where 0.5 was allowed and predicting no change gives 0.70. A change of insulator was 0.69 eV off for electrons, against 0.64, and 0.87 for holes, against 0.92. Without silica, both were about twice as far off as predicting no change. Against internal photoemission, the conduction edges of insulators other than silica lay 0.5 eV too low on silicon, on average, and 0.5 eV too high on germanium. Barriers for holes were 0.7 eV too high on average, and Al₂O₃'s and HfO₂'s on silicon 0.9 to 2.3 eV too high. Nine of the alloy channels weren't compared, SiGe among them. The channel's gap, which the barrier for electrons subtracts, is unchecked, as are the density, the permittivity and the bonds.", "properties": {}}, "caveats": ["The potential feels no long-range field, and it sets where the ions near the interface end up, and so the interface's dipole. Melting eight pairs again in r²SCAN moved their mean barriers by up to 0.7 eV, and the standard errors leave that out.", "A stack has a gap if r²SCAN gives it over 0.3 eV at its one k-point. The others are averaged in, and the mean is unsound if they are the majority.", "By our own rule, a cell is partly crystallised if its cations' strongest Bragg peak is over half a perfect crystal's. Glassy ones have 0.15 to 0.4 of it, and some lie between.", "The hybrid's gaps of these glasses can miss those of real films by about 2 eV either way. Silica's is 9.9 eV against a measured 8.9 (Afanas'ev and Stesmans, 2000)."], "against_photoemission": "This very pair wasn't compared. In the check's Y₂O₃ on Si, the insulator's conduction edge over the channel's valence edge is 0.13 eV below the median of 2 series of measurements (whose values span 0.4 eV), and the barrier for holes is 0.14 eV below the median of 2 series of measurements (whose values span 0.8 eV). Nitrogen moves the valence edge, and this design may miss by another amount.", "this_stack": {"electron_barrier_ev": 1.25, "hole_barrier_ev": 2.474, "r2scan_gap_at_one_k_point_ev": 1.194}, "mean_of_all_stacks": {"electron_barrier_ev": 1.477, "hole_barrier_ev": 2.247, "percent_with_a_gap": 100.0}, "partly_crystallised": false, "strongest_bragg_peak_of_the_cations": 0.45, "mean_atom_of_the_channel_faces": {"bonds_to_insulator_anions": 2.0, "bonds_to_insulator_cations": 0.0, "bonds_along_the_face": 0.0, "share_with_under_four_bonds": 0.0}, "largest_force_left_ev_angstrom": 0.089, "quench_ps": 13.8, "structure_from_learned_potential": {"lattice_angstrom": [[10.88, 0.0, 0.0], [0.0, 10.88, 0.0], [0.0, 0.0, 31.762]], "sites_fractional": [["Si", 0.9849, 0.9525, 0.4371], ["Si", 0.256, 0.2585, 0.4266], ["Si", 0.9921, 0.4854, 0.4282], ["Si", 0.295, 0.7646, 0.4284], ["Si", 0.4837, 0.9871, 0.4266], ["Si", 0.7844, 0.267, 0.4352], ["Si", 0.4774, 0.4591, 0.4298], ["Si", 0.7588, 0.7647, 0.4253], ["Si", 0.1289, 0.379, 0.3839], ["Si", 0.3669, 0.1184, 0.3839], ["Si", 0.1312, 0.8637, 0.3899], ["Si", 0.3868, 0.6161, 0.3851], ["Si", 0.633, 0.3634, 0.3897], ["Si", 0.8858, 0.1159, 0.393], ["Si", 0.6268, 0.8823, 0.3841], ["Si", 0.8725, 0.6204, 0.386], ["Si", 0.9997, 0.246, 0.3448], ["Si", 0.2423, 0.9943, 0.3427], ["Si", 0.0024, 0.7465, 0.3442], ["Si", 0.2525, 0.5034, 0.3418], ["Si", 0.5006, 0.2464, 0.3441], ["Si", 0.7565, 0.0063, 0.344], ["Si", 0.5044, 0.7501, 0.3425], ["Si", 0.7456, 0.4957, 0.3437], ["Si", 0.125, 0.125, 0.2997], ["Si", 0.375, 0.375, 0.2997], ["Si", 0.125, 0.625, 0.2997], ["Si", 0.375, 0.875, 0.2997], ["Si", 0.625, 0.125, 0.2997], ["Si", 0.875, 0.375, 0.2997], ["Si", 0.625, 0.625, 0.2997], ["Si", 0.875, 0.875, 0.2997], ["Si", 0.0, 0.0, 0.2569], ["Si", 0.25, 0.25, 0.2569], ["Si", 0.0, 0.5, 0.2569], ["Si", 0.25, 0.75, 0.2569], ["Si", 0.5, 0.0, 0.2569], ["Si", 0.75, 0.25, 0.2569], ["Si", 0.5, 0.5, 0.2569], ["Si", 0.75, 0.75, 0.2569], ["Si", 0.125, 0.375, 0.2141], ["Si", 0.375, 0.125, 0.2141], ["Si", 0.125, 0.875, 0.2141], ["Si", 0.375, 0.625, 0.2141], ["Si", 0.625, 0.375, 0.2141], ["Si", 0.875, 0.125, 0.2141], ["Si", 0.625, 0.875, 0.2141], ["Si", 0.875, 0.625, 0.2141], ["Si", 0.0, 0.25, 0.1713], ["Si", 0.25, 0.0, 0.1713], ["Si", 0.0, 0.75, 0.1713], ["Si", 0.25, 0.5, 0.1713], ["Si", 0.5, 0.25, 0.1713], ["Si", 0.75, 0.0, 0.1713], ["Si", 0.5, 0.75, 0.1713], ["Si", 0.75, 0.5, 0.1713], ["Si", 0.125, 0.125, 0.1285], ["Si", 0.375, 0.375, 0.1285], ["Si", 0.125, 0.625, 0.1285], ["Si", 0.375, 0.875, 0.1285], ["Si", 0.625, 0.125, 0.1285], ["Si", 0.875, 0.375, 0.1285], ["Si", 0.625, 0.625, 0.1285], ["Si", 0.875, 0.875, 0.1285], ["Si", 0.998, 0.0017, 0.0836], ["Si", 0.2464, 0.2535, 0.0872], ["Si", 0.9981, 0.5018, 0.0841], ["Si", 0.2461, 0.7539, 0.0837], ["Si", 0.4963, 0.004, 0.0857], ["Si", 0.7484, 0.2527, 0.0817], ["Si", 0.5026, 0.4987, 0.0842], ["Si", 0.7511, 0.7491, 0.0879], ["Si", 0.1262, 0.3751, 0.0425], ["Si", 0.3684, 0.1328, 0.0438], ["Si", 0.121, 0.8782, 0.0376], ["Si", 0.3763, 0.6281, 0.043], ["Si", 0.6261, 0.3815, 0.0361], ["Si", 0.8737, 0.1242, 0.0384], ["Si", 0.6289, 0.8767, 0.0476], ["Si", 0.8687, 0.6289, 0.0422], ["Si", 0.0184, 0.237, 0.9978], ["Si", 0.2275, 0.0343, 0.9976], ["Si", 0.9669, 0.7694, 0.9971], ["Si", 0.2718, 0.4839, 0.0007], ["Si", 0.4697, 0.2724, 0.9985], ["Si", 0.7593, 0.9742, 0.9992], ["Si", 0.5209, 0.7436, 0.0045], ["Si", 0.7257, 0.542, 0.9937], ["O", 0.3322, 0.5279, 0.8208], ["Zr", 0.9343, 0.1179, 0.6098], ["O", 0.5061, 0.8553, 0.5431], ["O", 0.7402, 0.7898, 0.6332], ["Y", 0.3836, 0.9854, 0.5114], ["Y", 0.6608, 0.6435, 0.6727], ["Zr", 0.4887, 0.7847, 0.7464], ["O", 0.1688, 0.7189, 0.652], ["Y", 0.8933, 0.6633, 0.8434], ["O", 0.4658, 0.9604, 0.7578], ["N", 0.1075, 0.701, 0.559], ["Y", 0.3939, 0.3249, 0.5191], ["O", 0.559, 0.903, 0.8885], ["Zr", 0.4696, 0.4026, 0.7424], ["O", 0.6954, 0.7008, 0.4667], ["O", 0.4985, 0.5936, 0.7232], ["Zr", 0.9301, 0.1535, 0.7419], ["Y", 0.7976, 0.4285, 0.7848], ["Y", 0.699, 0.8594, 0.5711], ["Zr", 0.2461, 0.144, 0.7759], ["O", 0.3089, 0.4202, 0.7075], ["N", 0.5035, 0.4414, 0.8808], ["O", 0.6725, 0.0071, 0.9594], ["N", 0.8995, 0.4554, 0.8553], ["N", 0.5921, 0.42, 0.7947], ["O", 0.6191, 0.473, 0.6393], ["O", 0.2513, 0.2292, 0.8354], ["O", 0.9645, 0.3142, 0.9596], ["Zr", 0.0586, 0.9404, 0.8287], ["Y", 0.0348, 0.3149, 0.5089], ["O", 0.4145, 0.2312, 0.7698], ["O", 0.8662, 0.7927, 0.5424], ["O", 0.6499, 0.637, 0.5506], ["O", 0.8695, 0.8958, 0.8313], ["O", 0.8544, 0.3368, 0.7247], ["N", 0.2296, 0.9379, 0.5567], ["O", 0.9424, 0.1878, 0.5512], ["Y", 0.4524, 0.9533, 0.8311], ["O", 0.0388, 0.5358, 0.4752], ["O", 0.4437, 0.6547, 0.6332], ["N", 0.5475, 0.3583, 0.5657], ["O", 0.1878, 0.2217, 0.47], ["O", 0.2905, 0.9955, 0.9517], ["O", 0.2174, 0.544, 0.9569], ["Y", 0.5695, 0.2589, 0.6394], ["O", 0.3695, 0.3792, 0.9824], ["Zr", 0.4954, 0.0113, 0.9365], ["Y", 0.3156, 0.6087, 0.6837], ["Y", 0.7181, 0.4214, 0.894], ["O", 0.0212, 0.9998, 0.7672], ["O", 0.0496, 0.384, 0.658], ["O", 0.5962, 0.087, 0.8146], ["O", 0.7993, 0.2791, 0.6201], ["O", 0.3728, 0.6069, 0.5487], ["Zr", 0.8768, 0.393, 0.6645], ["O", 0.1463, 0.3405, 0.8984], ["O", 0.8661, 0.8754, 0.9836], ["O", 0.3112, 0.7705, 0.7252], ["Zr", 0.0524, 0.8812, 0.5441], ["Zr", 0.5339, 0.5338, 0.5858], ["O", 0.8697, 0.8547, 0.4422], ["O", 0.9607, 0.8404, 0.6947], ["O", 0.4605, 0.8289, 0.9654], ["O", 0.2187, 0.097, 0.7135], ["Y", 0.7779, 0.0903, 0.8427], ["O", 0.056, 0.7592, 0.8051], ["O", 0.2684, 0.6849, 0.472], ["Y", 0.5593, 0.7149, 0.9128], ["Zr", 0.2803, 0.0809, 0.6015], ["Y", 0.2049, 0.268, 0.6751], ["Y", 0.5012, 0.2543, 0.8443], ["O", 0.5057, 0.5003, 0.478], ["O", 0.9047, 0.366, 0.4445], ["O", 0.8616, 0.2253, 0.8005], ["O", 0.2493, 0.9807, 0.8074], ["O", 0.6648, 0.8024, 0.7208], ["O", 0.1255, 0.1369, 0.9783], ["Zr", 0.5205, 0.5566, 0.8308], ["Y", 0.5009, 0.6981, 0.4967], ["O", 0.1702, 0.8731, 0.877], ["O", 0.7629, 0.0331, 0.6013], ["O", 0.4634, 0.7505, 0.8082], ["O", 0.2045, 0.4058, 0.532], ["O", 0.4969, 0.1903, 0.9574], ["O", 0.3714, 0.3519, 0.4429], ["Y", 0.5832, 0.1152, 0.7416], ["O", 0.9919, 0.9312, 0.6036], ["O", 0.9188, 0.119, 0.6772], ["O", 0.6048, 0.082, 0.6747], ["O", 0.7399, 0.2367, 0.4819], ["Y", 0.3009, 0.4752, 0.8924], ["O", 0.8017, 0.5024, 0.9508], ["Y", 0.2374, 0.7032, 0.8299], ["O", 0.515, 0.0722, 0.4671], ["Y", 0.0136, 0.485, 0.9277], ["O", 0.1243, 0.1548, 0.6199], ["O", 0.0189, 0.7032, 0.9545], ["O", 0.7804, 0.0316, 0.7441], ["Y", 0.2085, 0.1357, 0.898], ["O", 0.09, 0.2486, 0.7674], ["O", 0.873, 0.4348, 0.535], ["Y", 0.8716, 0.8311, 0.7576], ["Y", 0.2955, 0.7737, 0.5958], ["O", 0.6843, 0.234, 0.8761], ["O", 0.5771, 0.3083, 0.7078], ["O", 0.3684, 0.6833, 0.8915], ["Y", 0.2092, 0.7549, 0.9304], ["O", 0.3731, 0.1507, 0.5495], ["O", 0.3689, 0.2192, 0.6374], ["O", 0.4087, 0.0931, 0.8831], ["O", 0.6806, 0.6263, 0.8646], ["Y", 0.76, 0.9665, 0.6719], ["Y", 0.7489, 0.2897, 0.5482], ["Y", 0.1788, 0.9021, 0.6947], ["O", 0.1302, 0.6124, 0.8807], ["Y", 0.0435, 0.2992, 0.836], ["O", 0.8545, 0.5771, 0.6641], ["Y", 0.832, 0.6176, 0.5142], ["Y", 0.9675, 0.7344, 0.6362], ["N", 0.4032, 0.8633, 0.4488], ["Zr", 0.1941, 0.5882, 0.5197], ["O", 0.8312, 0.6329, 0.7811], ["O", 0.3022, 0.9357, 0.6409], ["O", 0.0274, 0.1058, 0.8612], ["O", 0.0378, 0.963, 0.4845], ["N", 0.6158, 0.6446, 0.9781]]}, "structure_after_r2scan": {"lattice_angstrom": [[10.88, 0.0, 0.0], [0.0, 10.88, 0.0], [0.0, 0.0, 31.762]], "sites_fractional": [["Si", 0.9838, 0.9539, 0.4361], ["Si", 0.2567, 0.2606, 0.4263], ["Si", 0.9909, 0.4866, 0.4279], ["Si", 0.2935, 0.7653, 0.4283], ["Si", 0.4834, 0.9884, 0.4264], ["Si", 0.7842, 0.2683, 0.4346], ["Si", 0.4777, 0.4623, 0.4291], ["Si", 0.7581, 0.7664, 0.4251], ["Si", 0.1281, 0.3802, 0.3839], ["Si", 0.3666, 0.119, 0.3839], ["Si", 0.1302, 0.8646, 0.3898], ["Si", 0.3849, 0.6174, 0.385], ["Si", 0.633, 0.3651, 0.3895], ["Si", 0.885, 0.1165, 0.3931], ["Si", 0.6267, 0.8834, 0.384], ["Si", 0.8711, 0.6214, 0.3861], ["Si", 0.9995, 0.2463, 0.3446], ["Si", 0.2427, 0.9948, 0.3425], ["Si", 0.0018, 0.747, 0.344], ["Si", 0.2526, 0.5031, 0.3415], ["Si", 0.5003, 0.2469, 0.3439], ["Si", 0.7567, 0.0061, 0.3436], ["Si", 0.5041, 0.7505, 0.3424], ["Si", 0.7459, 0.496, 0.3434], ["Si", 0.125, 0.125, 0.2997], ["Si", 0.375, 0.375, 0.2997], ["Si", 0.125, 0.625, 0.2997], ["Si", 0.375, 0.875, 0.2997], ["Si", 0.625, 0.125, 0.2997], ["Si", 0.875, 0.375, 0.2997], ["Si", 0.625, 0.625, 0.2997], ["Si", 0.875, 0.875, 0.2997], ["Si", 0.0, 0.0, 0.2569], ["Si", 0.25, 0.25, 0.2569], ["Si", 0.0, 0.5, 0.2569], ["Si", 0.25, 0.75, 0.2569], ["Si", 0.5, 0.0, 0.2569], ["Si", 0.75, 0.25, 0.2569], ["Si", 0.5, 0.5, 0.2569], ["Si", 0.75, 0.75, 0.2569], ["Si", 0.125, 0.375, 0.2141], ["Si", 0.375, 0.125, 0.2141], ["Si", 0.125, 0.875, 0.2141], ["Si", 0.375, 0.625, 0.2141], ["Si", 0.625, 0.375, 0.2141], ["Si", 0.875, 0.125, 0.2141], ["Si", 0.625, 0.875, 0.2141], ["Si", 0.875, 0.625, 0.2141], ["Si", 0.0, 0.25, 0.1713], ["Si", 0.25, 0.0, 0.1713], ["Si", 0.0, 0.75, 0.1713], ["Si", 0.25, 0.5, 0.1713], ["Si", 0.5, 0.25, 0.1713], ["Si", 0.75, 0.0, 0.1713], ["Si", 0.5, 0.75, 0.1713], ["Si", 0.75, 0.5, 0.1713], ["Si", 0.125, 0.125, 0.1285], ["Si", 0.375, 0.375, 0.1285], ["Si", 0.125, 0.625, 0.1285], ["Si", 0.375, 0.875, 0.1285], ["Si", 0.625, 0.125, 0.1285], ["Si", 0.875, 0.375, 0.1285], ["Si", 0.625, 0.625, 0.1285], ["Si", 0.875, 0.875, 0.1285], ["Si", 0.9967, 0.0026, 0.0836], ["Si", 0.2461, 0.2538, 0.0872], ["Si", 0.9973, 0.5026, 0.0843], ["Si", 0.2454, 0.7544, 0.0838], ["Si", 0.4959, 0.0045, 0.0859], ["Si", 0.7475, 0.2535, 0.0819], ["Si", 0.5017, 0.4995, 0.0843], ["Si", 0.7504, 0.7497, 0.0879], ["Si", 0.1252, 0.3765, 0.0427], ["Si", 0.3684, 0.1324, 0.0436], ["Si", 0.1203, 0.8792, 0.0375], ["Si", 0.3748, 0.629, 0.0431], ["Si", 0.6256, 0.3831, 0.0359], ["Si", 0.8717, 0.1251, 0.0383], ["Si", 0.6275, 0.8775, 0.0478], ["Si", 0.868, 0.6293, 0.0421], ["Si", 0.0176, 0.2391, 0.9984], ["Si", 0.2258, 0.0359, 0.9978], ["Si", 0.965, 0.7711, 0.9974], ["Si", 0.2704, 0.4848, 0.001], ["Si", 0.4682, 0.2735, 0.9988], ["Si", 0.7573, 0.9741, 0.9993], ["Si", 0.5196, 0.7444, 0.0049], ["Si", 0.7245, 0.5445, 0.9938], ["O", 0.3287, 0.5331, 0.8204], ["Zr", 0.9317, 0.1222, 0.6101], ["O", 0.4949, 0.8592, 0.5435], ["O", 0.7344, 0.7956, 0.633], ["Y", 0.3748, 0.9904, 0.5099], ["Y", 0.6551, 0.6496, 0.6723], ["Zr", 0.4831, 0.7915, 0.7461], ["O", 0.1651, 0.7274, 0.6509], ["Y", 0.8904, 0.6672, 0.8435], ["O", 0.4613, 0.9672, 0.7583], ["N", 0.1064, 0.7075, 0.5588], ["Y", 0.3898, 0.329, 0.5185], ["O", 0.5537, 0.9069, 0.8887], ["Zr", 0.4649, 0.4094, 0.7421], ["O", 0.6925, 0.707, 0.4671], ["O", 0.4927, 0.6008, 0.7229], ["Zr", 0.9266, 0.1578, 0.7421], ["Y", 0.7943, 0.4326, 0.7848], ["Y", 0.6925, 0.8645, 0.571], ["Zr", 0.2431, 0.151, 0.7762], ["O", 0.3053, 0.4269, 0.7069], ["N", 0.4993, 0.4453, 0.8806], ["O", 0.6693, 0.0084, 0.9599], ["N", 0.8956, 0.4595, 0.8552], ["N", 0.588, 0.4265, 0.7948], ["O", 0.6139, 0.4777, 0.6394], ["O", 0.2517, 0.2382, 0.8357], ["O", 0.9633, 0.3157, 0.96], ["Zr", 0.0552, 0.9443, 0.8287], ["Y", 0.0338, 0.3182, 0.5086], ["O", 0.4112, 0.2378, 0.7694], ["O", 0.8629, 0.7947, 0.5451], ["O", 0.6462, 0.6428, 0.5506], ["O", 0.8659, 0.9014, 0.8315], ["O", 0.8533, 0.3418, 0.7246], ["N", 0.2241, 0.9449, 0.5568], ["O", 0.9409, 0.1931, 0.5517], ["Y", 0.4494, 0.9591, 0.8313], ["O", 0.0394, 0.5363, 0.4748], ["O", 0.4404, 0.6595, 0.633], ["N", 0.5457, 0.3626, 0.5653], ["O", 0.1928, 0.2245, 0.4708], ["O", 0.2868, 0.997, 0.9515], ["O", 0.2154, 0.5457, 0.9572], ["Y", 0.5674, 0.2654, 0.6392], ["O", 0.368, 0.3801, 0.9826], ["Zr", 0.4914, 0.0142, 0.9373], ["Y", 0.3096, 0.616, 0.6833], ["Y", 0.7141, 0.4268, 0.894], ["O", 0.0168, 0.0025, 0.7668], ["O", 0.0465, 0.3896, 0.6576], ["O", 0.5933, 0.0927, 0.8143], ["O", 0.7974, 0.2838, 0.6201], ["O", 0.3698, 0.6091, 0.5487], ["Zr", 0.8739, 0.3987, 0.6643], ["O", 0.1423, 0.3435, 0.8986], ["O", 0.8637, 0.8758, 0.9829], ["O", 0.3069, 0.78, 0.7239], ["Zr", 0.0492, 0.8871, 0.5441], ["Zr", 0.5301, 0.5372, 0.5852], ["O", 0.8689, 0.856, 0.4423], ["O", 0.9546, 0.8443, 0.6939], ["O", 0.4579, 0.8306, 0.9661], ["O", 0.2146, 0.104, 0.7138], ["Y", 0.7739, 0.0953, 0.8427], ["O", 0.0516, 0.7632, 0.8046], ["O", 0.2681, 0.6886, 0.4728], ["Y", 0.556, 0.7195, 0.9131], ["Zr", 0.279, 0.0867, 0.6011], ["Y", 0.2028, 0.2735, 0.6747], ["Y", 0.497, 0.2596, 0.8442], ["O", 0.5054, 0.5047, 0.4773], ["O", 0.9049, 0.3664, 0.444], ["O", 0.8576, 0.2301, 0.8004], ["O", 0.2452, 0.99, 0.8086], ["O", 0.6595, 0.8085, 0.7205], ["O", 0.1244, 0.1392, 0.9787], ["Zr", 0.5161, 0.5618, 0.831], ["Y", 0.4961, 0.7017, 0.4963], ["O", 0.1647, 0.8731, 0.8765], ["O", 0.7604, 0.0366, 0.6012], ["O", 0.4587, 0.756, 0.8081], ["O", 0.2014, 0.409, 0.5328], ["O", 0.4964, 0.1936, 0.9571], ["O", 0.3723, 0.3542, 0.4421], ["Y", 0.579, 0.1217, 0.7415], ["O", 0.9895, 0.9362, 0.6041], ["O", 0.9175, 0.1226, 0.6775], ["O", 0.6022, 0.0884, 0.6747], ["O", 0.7405, 0.2392, 0.4817], ["Y", 0.2963, 0.4789, 0.8921], ["O", 0.8, 0.5049, 0.9507], ["Y", 0.2329, 0.707, 0.8303], ["O", 0.512, 0.074, 0.4671], ["Y", 0.0109, 0.4875, 0.9285], ["O", 0.1224, 0.158, 0.6203], ["O", 0.0173, 0.7051, 0.9547], ["O", 0.7769, 0.0366, 0.7438], ["Y", 0.2058, 0.1407, 0.8977], ["O", 0.0864, 0.2528, 0.7682], ["O", 0.8711, 0.4398, 0.5346], ["Y", 0.8698, 0.8355, 0.7575], ["Y", 0.2959, 0.78, 0.5945], ["O", 0.6811, 0.2402, 0.8754], ["O", 0.5739, 0.3154, 0.7079], ["O", 0.3641, 0.6867, 0.892], ["Y", 0.2064, 0.7587, 0.9307], ["O", 0.3716, 0.1545, 0.5488], ["O", 0.3661, 0.2264, 0.637], ["O", 0.4061, 0.0981, 0.8834], ["O", 0.6771, 0.6311, 0.8647], ["Y", 0.7562, 0.9705, 0.6721], ["Y", 0.7479, 0.294, 0.5476], ["Y", 0.1735, 0.9098, 0.6927], ["O", 0.1273, 0.614, 0.8805], ["Y", 0.0398, 0.3041, 0.8363], ["O", 0.8492, 0.5822, 0.663], ["Y", 0.8264, 0.6228, 0.5147], ["Y", 0.9627, 0.7399, 0.6345], ["N", 0.4016, 0.865, 0.4478], ["Zr", 0.1901, 0.5912, 0.5196], ["O", 0.8283, 0.6373, 0.7813], ["O", 0.3026, 0.942, 0.6401], ["O", 0.0266, 0.1102, 0.861], ["O", 0.0363, 0.9661, 0.4838], ["N", 0.6149, 0.6469, 0.978]]}, "definitions": "The barrier for holes is the channel's valence edge less the insulator's, and that for electrons is the insulator's conduction edge less the channel's. By our own rule, the glass's valence edge passes over one filled level for every 20 anions, which in oxides usually puts it 0.2 to 0.7 eV under the highest, and with nitrogen can put it further. Its conduction edge passes over up to as many empty levels that are spread over fewer than ten atoms.", "run_times": ["r²SCAN and HSE06 on the channel's crystal in our DFT code (8 atoms): 26 s on 16 vCPUs (Intel Xeon).", "melt, quench and vibrations of the glass with PET-MAD, 6 runs (103 atoms): 880 to 2,681 s each on 4 vCPUs (AMD EPYC, Intel Xeon).", "r²SCAN relaxation of the glass in our DFT code, 6 runs (103 atoms): 172 to 468 s each on 16 vCPUs (AMD EPYC, Intel Xeon).", "levels of the glass in our DFT code, once with HSE06 and twice with dielectric-dependent PBE0, 6 runs (103 atoms): 331 to 553 s each on 16 vCPUs (AMD EPYC, Intel Xeon).", "melt and quench of the insulator on the channel with PET-MAD, 10 runs (214 atoms): 528 to 1,082 s each on 16 vCPUs (AMD EPYC, Intel Xeon).", "r²SCAN relaxation of the stack in our DFT code, 10 runs (214 atoms): 134 to 259 s each on 16 vCPUs (AMD EPYC, Intel Xeon)."]}